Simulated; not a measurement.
{"formula": "C12H16AgClN4O6", "space_group": "P-42_1c", "property": "spin–orbit splittings at the band edges", "method": {"name": "r²SCAN with spin–orbit coupling", "program": "dft", "known_error": "In our tests on 11 semiconductors with no atom heavier than tellurium, r²SCAN's split-off energies were typically 5% under the measured ones (in Carrier and Wei, arXiv:cond-mat/0403409), while its gaps are usually too narrow, and its spin splittings have had only one test against measurement (Sakano et al., arXiv:1205.3005)."}, "notes": ["The bands, and so the gap, were made self-consistent with spin–orbit coupling, with no atom moved.", "Coordinates of k are in the reciprocal axes of the conventional cell.", "The remaining notes are on the crystal's structure and ground state.", "r²SCAN+rVV10 puts Cu's and Ag's filled d levels too high, so such a compound's gap is typically 0.6 to 1.1 eV too narrow, and can close."], "structure": {"cell": {"a": 8.8, "c": 10.937}, "sites": [["Ag", "2a", 0, 0, 0], ["C", "8e", 0.0848, 0.3993, 0.1251], ["C", "8e", 0.1578, 0.2474, 0.8], ["C", "8e", 0.1575, 0.2782, 0.2055], ["O", "4d", 0, 0.5, 0.1999], ["O", "8e", 0.0456, 0.8732, 0.4237], ["N", "8e", 0.1076, 0.1727, 0.8765], ["H", "8e", 0.0098, 0.3419, 0.0598], ["H", "8e", 0.0384, 0.3285, 0.5737], ["H", "8e", 0.0711, 0.2086, 0.2506], ["H", "8e", 0.2282, 0.2041, 0.1489], ["Cl", "2b", 0, 0, 0.5]], "relaxed_in": "r²SCAN+rVV10", "starting_structure": "a measured one from the Crystallography Open Database"}, "values": {"r²SCAN_gap_without_the_coupling_eV": 5.32, "r²SCAN_gap_with_the_coupling_eV": 5.27, "valence_top_at": "Γ", "conduction_bottom_at": "near k = (0.25, 0, 0.5)", "valence_spin_splitting_meV": 0, "valence_spin_splitting_coefficient_α_eV_Å": "under 0.05", "conduction_spin_splitting_meV": 1}, "ground_state": {"method": "r²SCAN+rVV10", "program": "dft", "energy_above_hull_meV_per_atom": 514, "magnetic_order": "none"}, "notes_on_the_results": {"notes": ["Without the coupling, neither edge is a threefold level that lies clear of the other bands, so no split-off energy is given.", "Spins at the valence edge: the band's two branches lie within 1 meV of each other. Near Γ they have no splitting that is linear in k, or one with a coefficient under 0.05 eV Å. The fit gives about 0.012, which is too small to be resolved here.", "Spins at the conduction edge: the band's two branches lie 1.4 meV apart. The edge lies 0.179 Å⁻¹ from Z, where time reversal makes them meet, and 4.0 meV lower than the band there. That is more than the splitting, so the edge has been moved by something else, and no linear coefficient describes it.", "The remaining notes are on the crystal's structure and ground state.", "Its volume ends 9% smaller than in the measured structure from which it began. The calculation leaves out thermal and zero-point expansion."]}, "run_times": {"this_property": ["r²SCAN single point, 2 runs (80 atoms): 12 s (3×3×3 k-mesh) and 22 s (54 k-points) on 16 vCPUs (AMD EPYC).", "r²SCAN single point with band energies, 3 runs (80 atoms, 3×3×3 k-mesh): from 15 s (bands at 5 k-points) to 34 s (bands at 16 k-points) on 16 vCPUs, summing to 80 s.", "r²SCAN+SOC single point with band energies (80 atoms, 3×3×3 k-mesh, with a search for the band edges over many further k-points): 4.0 min on 16 vCPUs (AMD EPYC).", "Together these used 94 vCPU-minutes."]}}